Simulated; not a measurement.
{"formula": "Sr2Ca6PtAg", "space_group": "Fm-3m", "property": "Bader charges", "method": {"name": "r²SCAN, with Bader's analysis of the density", "program": "our DFT code", "known_error": "In our tests on over 100 crystals, our DFT code's and VASP's mean charges of an element differed by 0.01 e in the median, and by about 0.3 e at most, in perchlorates, where our DFT code's match a calculation with all the electrons."}, "notes": ["A Bader charge is not an oxidation state: in a salt it's usually smaller, and in an alloy it also counts how the atoms share the space.", "Our own script averages the atoms' charges, and gives any maximum of the density on a bond between two like atoms of a non-metal or metalloid to those atoms.", "The values leave out spin–orbit coupling.", "The remaining notes are on the crystal's structure and ground state.", "r²SCAN can give a metal moments that are too large, or that the real one lacks, and can choose the wrong order."], "caution": "Some of these results are doubtful; see the notes after them.", "structure": {"cell": {"a": 11.66}, "sites": [["Sr", "8c", 0.25, 0.25, 0.25], ["Ca", "24e", 0.2422, 0, 0], ["Pt", "4a", 0, 0, 0], ["Ag", "4b", 0.5, 0.5, 0.5]], "relaxed_in": "r²SCAN", "starting_structure": "a calculated one from the Alexandria database"}, "values": {"mean_charges_e": null}, "ground_state": {"method": "r²SCAN", "program": "our DFT code", "energy_above_hull_meV_per_atom": 37, "magnetic_order": "ferromagnetic"}, "notes_on_the_results": {"notes": ["A run for this analysis departs from the ground state's: a moment differs by 0.43 μB. So one of the two isn't converged, or they are in different states. For that reason its figures, which follow, don't count as the crystal's values.", "Bader charges, in e, as each element's mean: Sr +0.63, Ca +0.97, Pt −4.04 and Ag −3.06.", "The atoms' regions have mean volumes, in Å³, of: Sr 41.9, Ca 25.9, Pt 82.0 and Ag 74.9."]}, "run_times": {"this_property": ["Our DFT code, r²SCAN single point with Bader charges, 2 runs (10 atoms, 6×6×6 k-mesh, spin-polarised): 66 to 76 s each on 4 vCPUs (AMD EPYC)."]}}